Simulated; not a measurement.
{"formula": "La2MgRu", "space_group": "Cmcm", "property": "one free layer's structure and bands, and the energy to peel it off the crystal", "method": {"name": "r²SCAN+rVV10", "program": "dft", "known_error": "In our tests its exfoliation energies lay within the wide scatter of measurements for three crystals and 35% under the one measurement for a fourth, and of gapless layers only graphene has been compared, whose work function it put 0.3 eV too low."}, "notes": ["The layer's values leave out spin–orbit coupling.", "The layer was relaxed with about 14 Å of vacuum between its images, keeping its symmetry, and wasn't tested for distortions or unstable vibrations. Its cell is converged to about 0.3% by its stress, with any steps made between relaxations in fixed cells.", "The space group and the ground state are the bulk crystal's, as are the sizes of the errors in the later notes, though their warnings about the method hold for the layer too."], "caution": "Some of these results are doubtful; see the notes after them.", "structure": {"free_layer": {"layer_group_in_its_standard_setting": "pmmn", "cell": {"a": 4.055, "b": 7.174, "gamma": 90.0}, "columns": ["element", "x", "y", "height_Å"], "atoms": [["La", 0.75, 0.5038, -1.537], ["La", 0.75, 0.9962, -1.537], ["La", 0.25, 0.0038, 1.537], ["La", 0.25, 0.4962, 1.537], ["Mg", 0.25, 0.25, -3.845], ["Mg", 0.75, 0.75, 3.845], ["Ru", 0.25, 0.25, -1.215], ["Ru", 0.75, 0.75, 1.215]], "relaxed_in": "r²SCAN+rVV10"}, "bulk_crystal": {"cell": {"a": 4.073, "b": 15.84, "c": 7.228}, "sites": [["La", "8f", 0, 0.1512, -0.0002], ["Mg", "4c", 0, 0.5113, 0.25], ["Ru", "4c", 0, 0.683, 0.25]], "relaxed_in": "r²SCAN+rVV10", "starting_structure": "a calculated one from the Alexandria database"}}, "values": {"exfoliation_energy_meV_per_Å2": 103.9, "exfoliation_energy_meV_per_atom": 382, "layer_band_gap_eV": 0.0, "layer_states_at_fermi_level_per_eV_per_atom": 0.63, "layer_work_function_eV": 3.59, "layer_magnetic_order": "none", "layer_thickness_between_outermost_nuclei_Å": 7.69, "layer_strain_when_freed_percent": {"least": -0.8, "greatest": -0.4}, "layer_spacing_in_the_crystal_Å": 7.92, "shortest_contact_between_layers_Å": 3.63}, "ground_state": {"method": "r²SCAN+rVV10", "program": "dft", "energy_above_hull_meV_per_atom": 81, "magnetic_order": "none"}, "notes_on_the_results": {"notes": ["The shortest contact between the crystal's layers is Mg–Mg, which may be partly a chemical bond, unlike those in the van der Waals crystals of our tests."]}, "run_times": {"this_property": ["r²SCAN+rVV10 single point, 8 runs (8 atoms): from 20 s to 34 s (both of those: 1,008 k-points) on 16 vCPUs (AMD EPYC), summing to 3.6 min.", "r²SCAN+rVV10 single point, 2 runs (8 atoms, 112 k-points, cell with vacuum): 26 to 32 s each on 4 vCPUs (AMD EPYC).", "r²SCAN+rVV10 relaxation in a fixed cell, 4 runs (8 atoms, 112 k-points, cell with vacuum): from 13 s (4 steps) to 25 s (6 steps) on 16 vCPUs (AMD EPYC), summing to 75 s.", "r²SCAN+rVV10 single point with band energies (8 atoms, 112 k-points, bands at 94 k-points, cell with vacuum): 19 s on 16 vCPUs (AMD EPYC).", "Together these used 87 vCPU-minutes."]}}